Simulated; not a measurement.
{"fragment": "MoO2Cl2", "formula": "MoO2Cl2", "face": "Mo(110)", "about": "Part of a network of reactions for the thermal atomic layer deposition of Mo on itself. The slab was cut from the crystal at rev-vdW-DF2's lattice (a = 3.149 Å), and is 6.7 Å thick, with its lowest 50% of atoms held. In rev-vdW-DF2's tests of this slab with Cl, CO and an adatom, a finer k-mesh than the energies' moved an energy of adsorption by up to 0.03 eV (1.5%), a wider cell (where the site was the same) by 0.02 eV (0.8%), and more held layers by 0.02 eV (0.9%), where the percentages are of those energies' mean size. ", "method": "Plane-wave PAW DFT. rev-vdW-DF2 made the structures and vibrations, from starts that learned potentials proposed, and r²SCAN+rVV10, optB88-vdW and RPBE are single points on those structures. optB88-vdW is close kin to rev-vdW-DF2, so their agreement shows little, and RPBE has no dispersion, so it binds large fragments too weakly. A star marks what is adsorbed. Each fragment is alone in its cell on a clean face, where a film that grows is crowded and rough. Energies are electronic, with no zero-point energy unless they say so. The slab is Mo64, with its lowest 32 atoms held, in a cell of 1.12 nm² by 22.5 Å, with a dipole correction. Its k-mesh is 2×2 shifted for structures and 3×3 for energies, which are extrapolated from a Gaussian smearing of 0.2 eV. Each energy had a search for lower electronic states. rev-vdW-DF2's also tested for a magnet, and the other methods have spin only where it found one. Free molecules and solids were relaxed in rev-vdW-DF2 too, in cells and meshes of their own, and each method has one cutoff for them and the slab. Atoms count as bonded within 1.22 times the sum of their covalent radii plus 0.1 Å, and hollows of different stacking aren't told apart. Wavenumbers are with the slab held still, so by the reduced mass the stretch of a bond to one of its atoms is too low, by up to about half where that atom is much the lighter.", "search": "The learned potential PET-MAD relaxed 64 starts, which were made by bringing the free molecule down onto the face, and as that could put its centre on the slab, 48 more that were docked. It then tried 32 changes to the lowest. Another learned potential relaxed 96 more starts. DFT relaxed 5 of the proposed structures.", "known_errors": ["Against 9 binding energies of H, O and small molecules on Ru, Rh and Ir, derived from measurements, the mean absolute error was 0.33 eV (29% of the mean size) in rev-vdW-DF2, 0.49 (43%) in r²SCAN+rVV10, 0.33 (29%) in optB88-vdW and 0.29 (25%) in RPBE. In rev-vdW-DF2, all of them were too strong. RPBE's error is mostly that of NH₃ and two alkanes, which it binds too weakly or not at all. In rev-vdW-DF2, 7 differences between them of over 0.2 eV (0.61 on average) were 25% off, and 100% had the right sign. So rev-vdW-DF2 missed our pass mark (0.2 eV and 25%, with differences under 50% off and 85% right in sign). Trends between faces are barely tested. No measured case had a halogen, a precursor or a large ligand, or was on Mo or a compound.", "In all 26 whole reactions that were checked against tabulated enthalpies (of metal halides, carbonyls and RuO₄), all four methods put the way from the gaseous precursor to the film too far uphill, by a mean 1.6 to 1.9 eV a molecule (47% to 57% of the mean size). Their spread doesn't show this error, and how it's shared among the steps is unknown.", "A random 75 early fragments were searched again, about three times as hard and from another seed. In rev-vdW-DF2 that found a state over 0.1 eV lower (3% of a mean formation energy) in 6 of them, by at most 0.8 eV. The larger ones among them had had about 50 to 65 starts on PET-MAD, where later ones have 112."], "first_starts_that_became_something_else_on_PET-MAD": {"MoO2Cl* + Cl*": 41, "MoO2* + 2 Cl*": 7, "MoOCl* + Cl* + O*": 3}, "adsorption_energy_eV": {"reaction": "MoO2Cl2(g) → MoO2Cl2*", "rev-vdW-DF2": -4.99, "r²SCAN+rVV10": -5.57, "optB88-vdW": -4.94, "RPBE": -2.88, "range": "2.69 eV, 59% of their mean size (0.63 eV without RPBE)", "signs": "agree"}, "formation_energy_eV": {"reaction": "Mo(solid) + 2 HCl(g) + 2 H2O(g) → MoO2Cl2* + 3 H2(g)", "rev-vdW-DF2": -5.5, "r²SCAN+rVV10": -5.89, "optB88-vdW": -5.78, "RPBE": -3.62, "range": "2.27 eV, 44% of their mean size (0.39 eV without RPBE)", "signs": "agree"}, "desorption": {"about": "Whole, by detailed balance with an ideal gas, assuming that every collision sticks with no barrier, on 15 sites a nm². It may react sooner. The adsorbate's atoms vibrate harmonically on a rigid slab, with imaginary modes and those under 50 cm⁻¹ raised to that, which understates the entropy of what is loosely bound.", "°C": [200, 300, 400], "rev-vdW-DF2_zero_point_change_on_adsorbing_eV": -0.01, "free_energy_of_adsorption_at_10_Pa_eV": {"rev-vdW-DF2": [-3.59, -3.3, -3.02], "r²SCAN+rVV10": [-4.16, -3.88, -3.6], "optB88-vdW": [-3.54, -3.25, -2.97], "RPBE": [-1.47, -1.19, -0.91]}, "log10_rate_constant_per_s": {"rev-vdW-DF2": [-34.4, -25.3, -18.9], "r²SCAN+rVV10": [-40.6, -30.4, -23.3], "optB88-vdW": [-33.9, -24.9, -18.6], "RPBE": [-12.0, -6.7, -3.1], "range": [28.6, 23.7, 20.2], "range_without_RPBE": [6.7, 5.5, 4.7]}}, "in_rev-vdW-DF2": {"bonded": "Mo to 4 Mo; Cl to 3 Mo; Cl to 2 Mo; O to 3 Mo; O to 2 Mo", "bonds_to_the_slab_Å": {"Mo1–Mo(s)": [2.43, 2.6, 2.63, 3.15], "Cl2–Mo(s)": [2.64, 2.67, 2.69], "Cl3–Mo(s)": [2.64, 2.67], "O4–Mo(s)": [2.11, 2.15, 2.17], "O5–Mo(s)": [2.05, 2.15]}, "own_bonds_Å": {"Mo1–Cl2": 2.76, "Mo1–Cl3": 2.55, "Mo1–O4": 2.14, "Mo1–O5": 1.99}, "bader_charge_e": -2.43, "bader_charges_e": {"Mo1": 0.95, "Cl2": -0.62, "Cl3": -0.6, "O4": -1.1, "O5": -1.06}, "work_function_eV": {"clean": 4.84, "with_it": 4.59}, "d_band_centre_of_the_bonded_atoms_when_clean_eV": -0.21, "largest_move_of_a_slab_atom_Å": 0.15, "wavenumbers_cm-1": "80 100 105 124 129 164 201 226 242 294 325 360 414 457 519", "poses_and_their_eV_above_it_on_the_structures_mesh": [["Mo to 4 Mo; Cl to 3 Mo; Cl to 2 Mo; O to 3 Mo; O to 2 Mo", 0.0], ["Mo to 4 Mo; Cl to 1 Mo; Cl to 2 Mo; O to 3 Mo (×2)", 0.05], ["Mo to 4 Mo; Cl to 2 Mo; Cl to 1 Mo; O to 3 Mo; O to 2 Mo", 0.13], ["Mo to 4 Mo; Cl to 2 Mo; Cl to 3 Mo; O to 3 Mo (×2)", 0.19], ["Mo to 3 Mo; Cl to 2 Mo; Cl to 1 Mo; O to 1 Mo; O to 3 Mo", 0.29]], "structure_Å": "Mo1 0.00 0.00 1.85; Cl2 -2.73 0.26 2.12; Cl3 -0.08 -2.50 2.32; O4 0.01 2.10 1.44; O5 1.98 0.00 1.68; Mo(s) 2.30 -1.28 0.12; Mo(s) 1.38 1.28 0.06; Mo(s) -0.56 -1.43 -0.04; Mo(s) -1.43 1.30 0.07; Mo(s) -3.25 -1.32 0.03; Mo(s) -4.13 1.30 0.06; Mo(s) 0.45 -3.89 0.11; Mo(s) 0.37 3.78 0.11"}, "run_times": ["a search for a fragment's poses with the learned potential PET-MAD (69 atoms): 303 s on 16 vCPUs (AMD EPYC).", "relaxations with a learned potential, and not DFT (69 atoms): 18 s on one shared H100.", "rev-vdW-DF2 relaxation of a slab, 6 runs (64 to 69 atoms): 29 to 139 s each on 16 vCPUs (AMD EPYC).", "rev-vdW-DF2 single point on a slab, with a search for lower electronic states, 4 runs (64 to 69 atoms): 19 to 277 s each on 16 vCPUs (AMD EPYC).", "r²SCAN+rVV10 single point on a slab, with a search for lower electronic states, 2 runs (64 to 69 atoms): 100 to 123 s each on 16 vCPUs (AMD EPYC).", "optB88-vdW single point on a slab, with a search for lower electronic states, 2 runs (64 to 69 atoms): 37 to 43 s each on 16 vCPUs (AMD EPYC).", "RPBE single point on a slab, with a search for lower electronic states, 2 runs (64 to 69 atoms): 31 to 32 s each on 16 vCPUs (AMD EPYC).", "rev-vdW-DF2 force constants of an adsorbate by finite differences in the DFT code (69 atoms): 306 s on 16 vCPUs (AMD EPYC)."]}